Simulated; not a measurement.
{"formula": "Cu3Ga2", "space_group": "C2/m", "property": "orbital make-up of the electronic states", "method": {"name": "r²SCAN, with Löwdin's projections of the states", "program": "our DFT code", "known_error": "In our tests on 61 crystals, our DFT code and VASP agreed within 0.05 eV on a centre and 1 point on a share nine times in ten, but another choice of orbitals often changes a share by 10 to 60% of itself, and typically moves a centre by 0.1 eV, or by 0.3 for an early metal's d and 0.7 for a metal's p."}, "notes": ["Our DFT code projects the states on free atoms' orbitals, made orthogonal by Löwdin's method, and our own script averages over energy, so counts and shares are approximate.", "A shell's centre is the mean energy of the middle 80% of its filled states, over all its element's atoms, and its marks are the means around their 10% and 90% points. Its count includes its share of the bonds, so a formally empty shell has one too.", "Energies are from the Fermi level, and states are counted down to −12 eV, or −17 for Ga 4s and Ga 4p. A shell may have gaps between its marks, so its centre is a mean and needn't be a level. Weight in a distant band can pull a mark far out, and the centre too.", "Densities of states are of both spins, and are converged to about 5%, except beside narrow peaks and in dips. Those at the Fermi level are averaged over about 0.1 eV, so beside a steep edge they take in its tail.", "The rest of the states lies in shells that aren't named, such as most elements' outer s, or in no orbital, as between the atoms. Most metals' empty p shells aren't projected on, so their neighbours' counts and shares take in part of that weight."], "structure": {"cell": {"a": 8.191, "b": 3.655, "c": 5.913, "beta": 133.68}, "sites": [["Cu", "2a", 0, 0, 0], ["Cu", "4i", 0.4027, 0, 0.6047], ["Ga", "4i", 0.203, 0, 0.7922]], "relaxed_in": "r²SCAN", "starting_structure": "a calculated one from the Alexandria database"}, "values": {"filled_shells": {"Cu 3d": {"electrons_per_atom": 9.7, "centre_eV": -3.69, "lower_mark_eV": -4.9, "upper_mark_eV": -2.6}, "Ga 4s": {"electrons_per_atom": 1.2, "centre_eV": -7.22, "lower_mark_eV": -10.9, "upper_mark_eV": -1.5}, "Ga 4p": {"electrons_per_atom": 2.6, "centre_eV": -4.49, "lower_mark_eV": -9.0, "upper_mark_eV": -0.8}}, "states_at_the_fermi_level_per_eV_per_atom": 0.26, "mean_states_per_eV_per_atom_in_ranges_from_the_fermi_level": {"−1.5 to 0 eV": 0.27, "−0.3 to 0 eV": 0.26, "0 to 0.3 eV": 0.25, "0 to 1.5 eV": 0.28}, "shares_at_the_fermi_level_percent": {"Ga 4p": 45, "Cu 3d": 22, "Ga 4s": 16, "the rest": 17}, "states_at_the_fermi_level_per_eV_per_atom_of_its_element": {"Cu 3d": 0.094, "Ga 4s": 0.11, "Ga 4p": 0.3}}, "ground_state": {"method": "r²SCAN", "program": "our DFT code", "energy_above_hull_meV_per_atom": 70, "magnetic_order": "none"}, "notes_on_the_results": {"notes": ["Within 1.5 eV of the Fermi level the density of states, per eV and atom and averaged over about 0.1 eV, is highest (0.33) at the lower end of that range. Within 1.5 eV of the Fermi level it is lowest (0.25) at +0.20 eV."]}, "run_times": {"this_property": ["Our DFT code, r²SCAN single point with density of states (5 atoms, 11×11×11 k-mesh, 21×21×21 k-mesh for the density of states): 33 s on 16 vCPUs (AMD EPYC)."]}}